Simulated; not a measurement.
{"formula": "YBO2Se", "space_group": "Cmc2_1", "property": "point defect", "of": {"defect": "Y vacancy"}, "method": {"name": "DD-RSH-CAM supercell at one k-point, with the atoms held where r²SCAN left them after a search in PBEsol, and corrected for its size", "program": "VASP 6.6.1, with our DFT code for the band gap and the permittivities, and pydefect 0.10.1 for the correction"}, "notes": ["Charges from +3 to −3 were calculated, in a supercell of 50 atoms whose images lie 9.7 Å apart. There, at one mean-value k-point, away from Γ, VASP relaxed 49 defect structures with PBEsol, and then, with r²SCAN, the best at each charge that the defect held. A relaxation stops, often at its first step in the second functional, once it is predicted to gain under 4 meV more in the first or 8 meV in the second, and that gain is counted. One that runs out of steps may have up to 50 meV left. The size correction (after Kumagai and Oba) uses a static permittivity of 6.2 to 11.4 by axis.", "In our tests on nine oxides of Zn, Cd or main-group metals, DD-RSH-CAM's gap was always wider than the measured one, by 0.7 eV on average. So this gap may be too wide, and levels may lie nearer one edge or both than is given.", "The remaining notes are on the crystal's structure and ground state.", "The gap in r²SCAN is typically 20 to 30% too narrow, by our tests."], "caution": "Some of these results are doubtful; see the notes after them.", "structure": {"cell": {"a": 5.635, "b": 16.49, "c": 4.18}, "sites": [["Y", "4a", 0, 0.1805, 0], ["B", "4a", 0, 0.0403, 0.4118], ["O", "4a", 0, 0.0315, 0.0808], ["O", "4a", 0, 0.116, 0.5155], ["Se", "4a", 0, 0.31, 0.5076]], "relaxed_in": "r²SCAN", "starting_structure": "a calculated one from the Open Quantum Materials Database"}, "values": {"host_band_gap_eV": 4.31, "stable_charges": [1, -1, -3], "further_charges_may_be_stable": true, "transition_levels": [{"charges": "+1/-1", "above_valence_band_eV": 1.71, "below_conduction_band_eV": 2.6}, {"charges": "-1/-3", "above_valence_band_eV": 2.05, "below_conduction_band_eV": 2.27}]}, "ground_state": {"method": "r²SCAN", "program": "our DFT code", "energy_above_hull_meV_per_atom": 0, "magnetic_order": "none"}, "notes_on_the_results": {"notes": ["VASP then ran DD-RSH-CAM on six of the defect's structures and on the perfect cell, with the atoms held. Those are the states that were stable in r²SCAN or might become so, and the hybrid hasn't tested any other charge. The valence-band top is the perfect cell's highest level, moved by r²SCAN's step from its k-point to the true top, and the gap of 4.3 eV is DD-RSH-CAM's by our DFT code. DD-RSH-CAM's share of exact exchange falls from 100% at short range to 25% at long range, which is the inverse of the crystal's electronic permittivity, and is half way between at 0.4 Å.", "As the Fermi level rises through the gap, the defect's charge goes from +1 to −1, then −3. (+1/−1) lies 1.71 eV above the valence-band top and 2.60 eV below the conduction-band bottom. It takes more than one electron at once (negative U), and there the charge 0 lies 0.55 eV higher. (−1/−3) lies 2.05 eV above the valence-band top and 2.27 eV below the conduction-band bottom. It takes more than one electron at once, but there the charge −2 lies 0.07 eV higher, so near that a negative U isn't shown.", "Counting from the valence-band top, the study from r²SCAN's energies, in HSE06's gap of 3.3 eV, has (+1/−2) unsettled at 0.94 eV; (−2/−3) at 1.88 eV. That puts (−2/−3) 1.40 eV below HSE06's conduction-band bottom. That study's energy at a charge of −2 isn't plain r²SCAN's, whose self-interaction tends to spread a carrier. The trapped hole's energy is taken from its orbital, as calculated in the same structure without that carrier.", "At a charge of −3, its 3 nearest O (at first 2.29 to 2.48 Å away) move about 0.1 Å outwards. At a charge of −1, one Se atom nearby moves 1.1 Å away from the site, and then has 1 Se at 2.42 Å, while one other Se atom moves 0.9 Å. At a charge of +1, one Se atom nearby moves 2.4 Å, into the empty site, and then has 2 Se at 2.41 Å and 2 O at 2.81 to 2.89 Å.", "With self-interaction taken out, the study in r²SCAN traps a hole 1.88 eV from the valence-band top, at a charge of −2. Methods can differ by half an eV or more on such a carrier, even on one structure.", "At a charge of +1 at least one starting structure didn't settle, or rearranged the whole cell, and is left out. At a charge of −1 or above, the vacancy's holes can bond the anions around it in many ways. So further starting structures brought those anions together, or moved one towards the empty site. The most promising new structures, if any, were also relaxed in r²SCAN, and count where it finds them clearly lower. A still lower one isn't ruled out.", "At a charge of +1 it has in effect become Se on Y's site beside a vacancy of Se. No barrier to that change was calculated, so a plain vacancy may persist, with other levels. Only the nearest neighbours are listed, so longer bonds may be left out."], "on_the_method": {"known_error": "This sort of defect wasn't checked systematically, but donors' levels deeper than 0.1 eV were 0.4 eV from measured ones on average, and anion vacancies' 0.2 eV."}}, "run_times": {"this_property": ["Our DFT code, r²SCAN DFPT permittivity and Born charges with their ground state (10 atoms, 48 k-points, further k-points of its own for the field's response): 17 s on 16 vCPUs (AMD EPYC).", "Our DFT code, RPA@r²SCAN dielectric matrix at one q-point with its ground state (10 atoms, 6 k-points, 810 empty bands, 150 eV screening cutoff): 30 s on 16 vCPUs (AMD EPYC).", "Our DFT code, DD-RSH-CAM single point (10 atoms, 48 k-points): 9.9 min on 16 vCPUs (AMD EPYC).", "Our DFT code, DD-RSH-CAM's screened stand-in single point with band energies (10 atoms, 48 k-points, bands at 2 k-points): 11 min on 16 vCPUs (AMD EPYC).", "Our DFT code, r²SCAN single point (10 atoms, 48 k-points): 8 s on 4 vCPUs (AMD EPYC).", "Our DFT code, HSE06 single point with band energies (10 atoms, 48 k-points, bands at 2 k-points): 8.1 min on 16 vCPUs (AMD EPYC).", "Our DFT code, r²SCAN single point with band energies (10 atoms, 105 k-points, bands at 4 k-points): 11 s on 4 vCPUs (AMD EPYC).", "Our DFT code, r²SCAN DFPT Γ-point phonons, permittivity and Born charges with their ground state (10 atoms, 48 k-points, further k-points of its own for the field's response): 30 s on 16 vCPUs (AMD EPYC).", "pydefect, finite-size charge corrections, 78 runs: 2 to 6 s each on 4 vCPUs, summing to 3.6 min.", "Its runs, timed or not, include those on the perfect crystal, and the semilocal search for the defect's structures."]}}